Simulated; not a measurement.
{"formula": "Tl2CdSnTe4", "space_group": "I-42m", "property": "piezoelectric response", "method": {"name": "r²SCAN+rVV10, from the Berry phases and stresses of strained cells, the Born charges and the vibrations at Γ, at 0 K, with the response to a field in r²SCAN", "program": "dft", "known_error": "In our tests of r²SCAN on three crystals like wurtzite, d₃₃ was 2 to 20% from the measured one, and a soft crystal's coefficients, or those whose electrons' and atoms' parts largely cancel, can be much further off."}, "notes": ["The coefficients are the independent ones of one domain, in Voigt's notation, with x along a and y in the plane of a and b. e is for a held strain, and d for a free crystal. Both change sign in the inverted crystal.", "The values leave out spin–orbit coupling.", "The remaining notes are on the crystal's structure and ground state.", "Without spin–orbit coupling, a narrow gap in r²SCAN+rVV10 of a compound of Sb, Te, Hg or Tl can be too wide as well as too narrow."], "values": {"largest_longitudinal_e_C_per_m2": 0.22, "largest_longitudinal_d_pC_per_N": 7.1, "largest_shear_d_pC_per_N": 14.6, "size_of_hydrostatic_d_pC_per_N": 0.0, "largest_longitudinal_g_mV_m_per_N": 28.4, "largest_thickness_coupling_k2_percent": 0.4, "largest_shear_thickness_coupling_k2_percent": 0.9, "largest_clamped_film_e31f_C_per_m2": 0.23, "largest_harvesting_figure_GPa": 0.18, "e_C_per_m2": {"e14": 0.17, "e36": 0.22}, "d_pC_per_N": {"d14": 11.0, "d36": 14.6}, "elastic_constants_GPa": {"C11": 39.7, "C12": 18.4, "C13": 16.8, "C33": 59.8, "C44": 15.7, "C66": 14.9}}, "structure": {"cell": {"a": 8.507, "c": 7.221}, "sites": [["Tl", "4c", 0, 0.5, 0], ["Cd", "2a", 0, 0, 0], ["Sn", "2b", 0, 0, 0.5], ["Te", "8i", 0.1807, 0.1807, 0.2595]], "relaxed_in": "r²SCAN+rVV10", "starting_structure": "a measured one from the Crystallography Open Database"}, "ground_state": {"method": "r²SCAN+rVV10", "program": "dft", "energy_above_hull_meV_per_atom": 0, "magnetic_order": "none"}, "notes_on_the_results": {"notes": ["The longitudinal e is largest in size along (x, y, z) = (0.58, 0.58, 0.58), at +0.22 C/m². Of that, −0.04 comes from the electrons with the atoms held, and +0.26 from the atoms' shifts, to which the vibration at 113 cm⁻¹ (53% Te and 45% Cd, by kinetic energy) gives +0.16.", "A plate's most nearly longitudinal thickness vibration has a coupling k² of up to 0.4%, with the plate's normal along (x, y, z) = (0.61, 0.61, 0.51). Along it, the static permittivity with the cell held is 27.3, and the stiffness against stretching is 47 GPa. A shear thickness vibration's k² is up to 0.9%, with the normal along (x, y, z) = (0.75, 0.00, 0.67). Its motion is along (x, y, z) = (0.00, 1.00, 0.00), with an e of 0.19 C/m² in size and a stiffness at zero field of 15.3 GPa. The static permittivity along that normal is 29.6.", "In a film that its substrate holds in the plane, the transverse coefficient e₃₁,f, which is the charge on its faces for a stretch in the plane, is up to 0.23 C/m² in size, with the film's normal along (x, y, z) = (0.35, 0.35, 0.87). With that normal, e₃₁,f is −0.23 C/m² for a stretch along (x, y, z) = (0.71, −0.71, 0.00), against +0.04 for one across that. Of the −0.23, +0.01 comes from the electrons with the atoms held, and −0.24 from the atoms' shifts, to which the vibration at 25 cm⁻¹ (64% Tl and 24% Te, by kinetic energy) gives −0.22. The harvesting figure e₃₁,f²/ε is up to 0.18 GPa, with the normal along (x, y, z) = (0.44, 0.44, 0.79), where e₃₁,f is 0.22 C/m² in size and the film's relative permittivity is 31.9.", "In size, the largest longitudinal d is 7.1 pC/N, along (x, y, z) = (0.58, 0.58, 0.58). The largest voltage coefficient g of a plate with electrodes on its faces, which is d over the free crystal's permittivity, both along its normal, is 28.4 mV m/N, along (x, y, z) = (0.60, 0.60, 0.52). The largest shear coefficient of any cut is 14.6 pC/N in size, with the field along c, and the shear in the plane normal to the field. The crystal isn't polar, so an equal pressure on all sides gives no polarisation."]}, "run_times": {"this_property": ["r²SCAN+rVV10 finite-difference Γ-point phonons with their ground state, 2 runs (8 atoms): 52 s (144 k-points) and 2.1 min (576 k-points) on 16 vCPUs (AMD EPYC).", "r²SCAN DFPT permittivity and Born charges with their ground state (8 atoms, 144 k-points, further k-points of its own for the field's response): 3.0 min on 4 vCPUs (Intel Xeon 6975P-C).", "r²SCAN+rVV10 single point with Berry-phase polarisation (8 atoms, 7×7×7 k-mesh): 25 s on 4 vCPUs (AMD EPYC).", "r²SCAN+rVV10 single point with Berry-phase polarisation, 4 runs (8 atoms, 7×7×7 k-mesh): 13 to 21 s each on 16 vCPUs (AMD EPYC), summing to 63 s.", "Together these used 79 vCPU-minutes."]}}